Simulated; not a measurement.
{"formula": "CaNi4Sn2", "space_group": "I4/mcm", "property": "relaxed structure and formation energy", "method": {"name": "r²SCAN", "program": "dft", "known_error": "On alloys and other crystals with few anions or none in our tests, it missed measured formation enthalpies by 0.05 eV per atom and volumes by 1.5% on average. Its competing phases and elements may have used one too. Put on one zero, their energies agreed within 0.13 meV per atom in nine of ten, but about one magnetic run in fifty ended in another state."}, "notes": ["A learned potential took the relaxation's first steps, and DFT finished it. No distortion of lower symmetry was looked for, except any that an order of spins or orbitals brings, so the crystal may be unstable against one.", "The values with spin–orbit coupling rest on a further run, with no atom moved. All the others leave it out.", "The hull is built from a list of measured and predicted phases of these elements, in the same method. Most of those were relaxed by a learned potential and then loosely by DFT, which in a few left the potential's cell as it was.", "In our tests the cohesive energies of 22 transition metals missed by 0.4 eV per atom on average, and a compound carries its elements' errors in proportion.", "The states at the Fermi level are averaged over about 0.1 eV.", "The formation energy is relative to fcc Ca, ferromagnetic fcc Ni and grey Sn.", "Our list of phases has no other structure of this formula, so none was compared.", "r²SCAN puts grey tin, the reference for Sn, about 0.1 eV per atom too far below white tin, the metal (against the real difference in Mehl et al., arXiv:2010.07168). So a metal's formation energy can be about 0.1 eV too high for each Sn atom, as our fit to measured intermetallics also finds, with a wide scatter. That changes its energy above the hull only where elemental Sn is a competing phase."], "values": {"formation_energy_eV_per_atom": -0.316, "energy_above_hull_meV_per_atom": 0, "cohesive_energy_eV_per_atom": 4.2, "band_gap_eV": 0.0, "states_at_fermi_level_per_eV_per_atom": 0.57, "unenhanced_sommerfeld_coefficient_mJ_per_K2_per_mol_of_atoms": 1.34, "density_g_per_cm3": 7.48, "volume_Å3_per_atom": 16.26, "magnetic_order": "none", "formation_energy_with_spin_orbit_eV_per_atom": -0.316, "band_gap_with_spin_orbit_eV": 0.0, "states_at_fermi_level_with_spin_orbit_per_eV_per_atom": 0.57, "dimensions_of_bonding": 3, "is_polar": false, "nearest_neighbours_Å": {"Ni–Ni": 2.51, "Ni–Sn": 2.53, "Ca–Ni": 3.03}, "neighbours": {"Ca": "8 Ni at 3.03 Å, 8 Sn at 3.47 Å and 2 Ca at 3.89 Å", "Ni": "5 Ni at 2.51 to 3.00 Å, 4 Sn (1 at 2.53 and 3 at 2.62 Å) and 2 Ca at 3.03 Å", "Sn": "8 Ni (2 at 2.53 and 6 at 2.62 Å), 1 Sn at 3.44 Å and 4 Ca at 3.47 Å"}, "lowest_mixture_of_other_formulas": [{"formula": "Ca3Ni6Sn5", "space_group": "Immm", "share_of_atoms": 0.667, "formation_energy_eV_per_atom": -0.404, "structure_is_by_analogy": true}, {"formula": "Ni", "share_of_atoms": 0.214}, {"formula": "Ni3Sn2", "space_group": "Pnma", "share_of_atoms": 0.119, "formation_energy_eV_per_atom": -0.215, "structure_is_from": "the Materials Project"}], "energy_above_that_mixture_meV_per_atom": -21}, "structure": {"cell": {"a": 7.652, "c": 7.774}, "sites": [["Ca", "4a", 0, 0, 0.25], ["Ni", "16l", 0.1388, 0.6388, 0.1645], ["Sn", "8h", 0.341, 0.841, 0]], "relaxed_in": "r²SCAN", "before_relaxation": {"source": "a calculated one from the Materials Project", "space_group": "I4/mcm", "cell": {"a": 7.649, "c": 7.786}, "sites": [["Ca", "4a", 0, 0, 0.25], ["Ni", "16l", 0.1397, 0.6397, 0.1651], ["Sn", "8h", 0.3417, 0.8417, 0]]}}, "notes_on_the_results": {"notes": ["The relaxed crystal is itself among the listed phases, one from the Materials Project, and the Materials Project or the COD lists a sample in its space group.", "No lower state came from starting with parallel spins."]}, "run_times": {"relaxation_and_ground_state": ["r²SCAN single point, 5 runs (14 atoms): from 13 s (192 k-points, light settings) to 30 s (8×8×8 k-mesh) on 4 vCPUs (AMD EPYC), summing to 1.7 min.", "r²SCAN relaxation (14 atoms, 192 k-points, 5 steps): 11 s on 16 vCPUs (AMD EPYC).", "r²SCAN single point with band energies (14 atoms, 192 k-points, bands at 94 k-points): 15 s on 16 vCPUs (AMD EPYC).", "r²SCAN single point with density of states (14 atoms, 5×5×5 k-mesh, 10×10×10 k-mesh for the density of states): 9 s on 16 vCPUs (AMD EPYC).", "r²SCAN+SOC single point with density of states (14 atoms, 5×5×5 k-mesh, 10×10×10 k-mesh for the density of states): 42 s on 16 vCPUs (AMD EPYC).", "Together these used 27 vCPU-minutes."]}}